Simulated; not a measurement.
{"material": "amorphous Si₅₄Al₂₃La₁₈B₅ oxide", "family": "silicate glasses and oxynitrides", "design": {"base": "Si", "second": "B", "second_percent": 5, "third": "La", "third_percent": 18, "fourth": "Al", "fourth_percent": 23, "nitrogen": 0}, "nominal_atomic_percent": {"Al": 8.3, "B": 1.81, "La": 6.5, "O": 63.9, "Si": 19.49}, "method": "One cell of this glass, which learned potentials quenched from the melt and DFT then relaxed. One cell's values scatter about the glass's. Springs kept the hot anions from pairing. So fast a quench leaves more disorder than a real glass has, and the composition may really crystallise or unmix. VASP then calculated the cells in r²SCAN+rVV10 at one k-point, without spin. A cell counts as relaxed if no force is over 0.15 eV/Å. A learned potential proposes how the ions follow a strain or a field, and directions in which it slides are pinned. That can leave one cell's modulus a fifth too high. The moduli are Voigt's averages, an upper bound. Neighbours are counted within 1.32 times the cation's usual distance to its three nearest anions, and their means are over the cations. The mean bond length averages each kind of bond's median. The formation energy is from the elements' crystals and molecules, whose runs had their own cutoff and k-meshes, with no correction. The electrons' responses are plain r²SCAN's. The spectrum is of independent electrons on a finer mesh, with the empty bands raised by HSE06's shift. Tauc's line is fitted where α is 30,000 to 200,000 per cm, and no gap is given where it ends well below the cells' lowest transitions. The index is at 633 nm, from ε∞ in a finite field, with that spectrum's dispersion.", "check_against_measurements": {"summary": "Against measurements on dense films and bulk glasses of oxides and oxynitrides, this method's mean error, and its root-mean-square error in a change, were: density 1% low and 5% (45 cases); Young's modulus 18% low and 21% (29 cases); index 1% high and 3% (34 cases); dielectric constant κ 3% low and 37% (76 cases); Tauc gap 13% low and 23% (31 cases, and 1 with no value). Over amorphous materials of all sorts, they were 1% high and 2% for 50 bond lengths, and 1% high and 13% for 53 coordination numbers. No formation energy or thermal conductivity was compared.", "properties": {"density": {"bar": "met", "least_change_taken_as_resolved": "12%"}, "Young's modulus": {"bar": "missed, with an error in a change of 21% (23% among films), against a bar of 11% and 64% for predicting no change", "least_change_taken_as_resolved": "26%"}, "refractive index": {"bar": "missed, with an error in a change of 4.1% among films, against a bar of 3.5% and 19% for predicting no change", "least_change_taken_as_resolved": "7%"}, "dielectric constant κ": {"bar": "missed, with an error in a change of 37% (45% among films), against a bar of 15% and 90% for predicting no change", "least_change_taken_as_resolved": "57%"}, "Tauc gap": {"bar": "missed, with an error in a change of 23%, against a bar of 9% and 39% for predicting no change", "least_change_taken_as_resolved": "26%"}, "mean bond length": {"bar": "missed, with an error in a change of 2.7% among films, against a bar of 2% and 22% for predicting no change", "least_change_taken_as_resolved": "4%"}, "mean coordination number": {"bar": "missed, with an error in a change of 13% (15% among films), against a bar of 10% and 69% for predicting no change", "least_change_taken_as_resolved": "17%"}}}, "atoms_in_the_cell": {"Al": 8, "B": 2, "La": 6, "O": 62, "Si": 19}, "density_g_per_cm3": 3.03, "youngs_modulus_gpa": 54.483, "mean_coordination": 4.4, "mean_bond_length_angstrom": 1.879, "formation_energy_ev_per_atom": -3.151, "static_dielectric_constant": 6.857, "refractive_index": 1.584, "tauc_gap_ev": 6.382, "bulk_modulus_gpa": 31.871, "shear_modulus_gpa": 22.419, "electronic_dielectric_constant": 2.478, "hse06_gap_between_levels_at_gamma_ev": 5.904, "failures": [], "structure_from_the_learned_potential": {"cubic_cell_side_angstrom": 11.218, "positions_angstrom": {"Al": [[6.821, 5.822, 2.415], [5.942, 1.599, 10.227], [2.407, 5.056, 3.425], [4.776, 7.219, 8.311], [3.118, 9.305, 1.444], [9.337, 9.979, 1.033], [0.098, 6.8, 5.071], [4.144, 10.326, 7.898]], "B": [[6.591, 3.635, 5.417], [8.383, 2.514, 9.188]], "La": [[2.157, 4.32, 6.61], [8.988, 5.089, 0.362], [2.744, 10.703, 4.353], [6.026, 10.469, 1.502], [8.389, 8.446, 4.167], [7.346, 0.388, 6.498]], "O": [[9.447, 3.619, 4.117], [9.886, 1.101, 3.721], [1.564, 4.935, 1.942], [10.896, 7.986, 3.836], [5.267, 7.431, 6.644], [2.464, 4.246, 9.304], [2.864, 3.551, 4.282], [2.165, 6.324, 10.93], [9.953, 8.014, 8.341], [6.189, 7.086, 3.4], [6.476, 9.458, 5.306], [0.67, 10.836, 10.23], [8.528, 5.831, 2.948], [4.879, 2.58, 2.836], [9.453, 2.817, 1.696], [5.778, 10.961, 8.061], [2.716, 10.707, 8.69], [8.199, 7.022, 9.942], [5.854, 11.055, 10.451], [9.154, 2.951, 8.166], [3.848, 5.99, 3.12], [4.647, 2.614, 9.777], [9.879, 1.206, 6.387], [4.196, 8.39, 4.33], [1.214, 8.594, 8.951], [7.449, 1.957, 3.086], [7.147, 2.51, 5.867], [1.384, 5.708, 4.693], [9.132, 10.355, 5.235], [4.499, 8.214, 1.722], [6.276, 1.804, 0.752], [6.74, 4.182, 1.874], [11.083, 1.837, 11.183], [3.22, 6.474, 8.348], [5.702, 6.463, 9.571], [2.686, 9.352, 11.02], [6.412, 8.776, 10.786], [0.061, 1.542, 8.563], [0.125, 3.452, 6.689], [7.7, 9.423, 8.74], [4.102, 1.231, 4.919], [6.911, 6.471, 0.797], [0.718, 6.097, 8.637], [8.776, 2.836, 10.518], [8.874, 0.422, 0.63], [10.766, 9.756, 1.951], [3.994, 9.794, 6.272], [4.852, 8.931, 8.841], [8.032, 9.445, 2.145], [2.215, 1.814, 10.103], [0.313, 7.24, 1.397], [3.857, 10.723, 2.191], [0.533, 7.626, 6.517], [3.095, 2.508, 7.587], [7.267, 1.8, 9.038], [0.607, 11.071, 5.02], [9.67, 6.109, 5.243], [7.323, 4.783, 5.053], [5.23, 3.738, 5.197], [9.45, 9.146, 10.747], [1.912, 8.908, 2.666], [11.044, 5.149, 11.213]], "Si": [[4.601, 7.381, 3.107], [1.015, 5.886, 0.799], [10.306, 0.257, 5.074], [9.555, 1.831, 0.392], [1.86, 9.842, 9.746], [9.04, 2.347, 3.222], [8.795, 5.061, 4.412], [5.086, 8.703, 5.683], [10.487, 2.348, 7.412], [0.293, 7.604, 8.085], [6.669, 7.18, 10.604], [0.366, 8.485, 2.447], [8.878, 8.467, 9.446], [2.167, 5.836, 9.395], [6.189, 9.825, 9.385], [0.745, 1.206, 9.982], [3.174, 2.738, 9.168], [4.264, 2.707, 4.352], [6.298, 2.665, 2.107]]}}, "structure_relaxed_by_dft": {"cubic_cell_side_angstrom": 11.247, "positions_angstrom": {"Al": [[6.847, 5.839, 2.416], [5.95, 1.601, 10.254], [2.407, 5.072, 3.448], [4.79, 7.246, 8.335], [3.124, 9.305, 1.453], [9.346, 10.022, 1.048], [0.088, 6.811, 5.093], [4.161, 10.353, 7.921]], "B": [[6.619, 3.628, 5.424], [8.402, 2.51, 9.213]], "La": [[2.15, 4.33, 6.628], [9.027, 5.116, 0.376], [2.754, 10.726, 4.367], [6.026, 10.505, 1.499], [8.411, 8.474, 4.16], [7.381, 0.395, 6.534]], "O": [[9.473, 3.631, 4.118], [9.892, 1.098, 3.722], [1.586, 4.968, 1.951], [10.926, 7.984, 3.842], [5.283, 7.467, 6.667], [2.475, 4.26, 9.322], [2.88, 3.571, 4.296], [2.169, 6.339, 10.952], [10.004, 8.048, 8.403], [6.207, 7.101, 3.402], [6.497, 9.488, 5.311], [0.684, 10.862, 10.262], [8.551, 5.847, 2.956], [4.895, 2.603, 2.839], [9.48, 2.831, 1.695], [5.799, 10.978, 8.081], [2.745, 10.743, 8.734], [8.22, 7.058, 9.979], [5.886, 11.087, 10.473], [9.177, 2.925, 8.185], [3.847, 6.011, 3.18], [4.648, 2.603, 9.794], [9.917, 1.207, 6.387], [4.222, 8.422, 4.34], [1.246, 8.623, 8.965], [7.466, 1.978, 3.08], [7.183, 2.503, 5.874], [1.376, 5.719, 4.713], [9.158, 10.375, 5.245], [4.492, 8.206, 1.728], [6.279, 1.818, 0.747], [6.763, 4.201, 1.872], [11.102, 1.839, 11.199], [3.238, 6.492, 8.371], [5.719, 6.491, 9.595], [2.694, 9.371, 11.058], [6.419, 8.801, 10.815], [0.051, 1.511, 8.575], [0.12, 3.461, 6.723], [7.727, 9.451, 8.772], [4.107, 1.235, 4.91], [6.938, 6.488, 0.799], [0.733, 6.122, 8.659], [8.791, 2.846, 10.544], [8.896, 0.435, 0.638], [10.771, 9.763, 1.966], [4.013, 9.824, 6.292], [4.861, 8.959, 8.867], [8.031, 9.497, 2.152], [2.201, 1.834, 10.118], [0.309, 7.259, 1.386], [3.871, 10.719, 2.205], [0.525, 7.646, 6.538], [3.091, 2.521, 7.602], [7.276, 1.804, 9.07], [0.604, 11.1, 5.003], [9.691, 6.12, 5.258], [7.343, 4.78, 5.048], [5.253, 3.728, 5.21], [9.467, 9.185, 10.794], [1.908, 8.922, 2.669], [11.081, 5.149, 0.0]], "Si": [[4.614, 7.395, 3.125], [1.023, 5.902, 0.799], [10.328, 0.255, 5.074], [9.575, 1.847, 0.387], [1.878, 9.869, 9.779], [9.061, 2.358, 3.221], [8.817, 5.073, 4.42], [5.105, 8.735, 5.699], [10.515, 2.338, 7.429], [0.309, 7.633, 8.113], [6.685, 7.202, 10.636], [0.358, 8.497, 2.45], [8.908, 8.499, 9.489], [2.182, 5.852, 9.416], [6.209, 9.849, 9.411], [0.738, 1.204, 10.0], [3.174, 2.747, 9.188], [4.276, 2.719, 4.355], [6.313, 2.684, 2.102]]}}, "run_times": ["melt and quench on the learned potential PET-MAD-S 1.6 (with VASP's single points, to correct its pressure), 6 runs (97 to 102 atoms): 4,432 to 4,935 s each on 4 vCPUs (AMD EPYC).", "r²SCAN+rVV10 relaxation in VASP, 6 runs (97 to 102 atoms): 247 to 1,619 s each on 16 vCPUs (AMD EPYC, Intel Xeon).", "r²SCAN response to a field in VASP, 4 runs (97 atoms): 1,055 to 3,213 s each on 16 vCPUs (AMD EPYC, Intel Xeon).", "r²SCAN+rVV10 force constants in VASP, 4 runs (97 atoms): 579 to 1,259 s each on 16 vCPUs (AMD EPYC, Intel Xeon).", "r²SCAN+rVV10 elastic constants in VASP, 5 runs (97 to 102 atoms): 785 to 1,900 s each on 16 vCPUs (AMD EPYC, Intel Xeon).", "HSE06 levels in VASP, 4 runs (97 atoms): 134 to 718 s each on 16 vCPUs (AMD EPYC, Intel Xeon).", "r²SCAN optical spectrum in VASP, 4 runs (97 atoms): 598 to 1,331 s each on 16 vCPUs (AMD EPYC, Intel Xeon).", "r²SCAN+rVV10 elastic constants in VASP, with no result: 837 s on 16 vCPUs (Intel Xeon).", "r²SCAN response to a field in VASP (again, by damped steps, as the Born charges had missed their sum rule) (97 atoms): 1,432 s on 16 vCPUs (Intel Xeon)."]}